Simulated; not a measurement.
{"what": "Modifying a surface, as before an etch: added H, on bare Pd(111)", "coverage": "1 H atom in the cell, which is 1.3 per nm², or 1/12 for each (1×1) cell of the unreconstructed face", "series": "The coverage changes, through 1, 3, 4, 6, 9, 12 and 18 in the cell.", "method": "Plane-wave PAW DFT in our DFT code, with a smooth cutoff centred on 570 eV, a shifted 4×4 mesh, a dipole correction, and Gaussian smearing of 0.2 eV, extrapolated to zero. Slabs and gases were relaxed in r²SCAN+rVV10. RPBE and rev-vdW-DF2 are single points on the r²SCAN+rVV10 structures and lattice, and of those only rev-vdW-DF2 has dispersion. The cell keeps the untreated lattice, so a modified layer can be strained. Energies have no zero-point, thermal or spin–orbit terms, and none is a barrier. Each slab's energy had a search for lower electronic states, spin-polarised ones included. Each gas is the lowest of a few shapes, in each functional's own lowest spin, which needn't be the measured ground state.", "starting_surface": "Pd₆₀, over 78.6 Å². The slab was cut from the bulk crystal, with 5 atomic layers. The lowest 2 are held at the bulk's places.", "search": "Basin hopping with short anneals, on the learned potentials PET-MAD-XS and PET-MAD-S (1.6), which have no spin, tried 6,502 structures, with the added atoms on the surface, in its bonds and beneath it. The lowest structures with other added elements were also tried here, first on a learned potential. The surface's own atoms could move, but none was added or lost. A structure didn't count if a molecule had come off (but for a hydride that hydrogen bonds hold), if two like added atoms had bonded, if one lay among the held atoms, or if it stood over 6 Å above the starting top. DFT calculated 9 of them and relaxed 3, with PET-MAD-S choosing the optimiser's steps. The lowest in this cell needn't be the real surface's form, nor one that it can reach.", "known_errors": "This kind's check against measurements passed for structures, and missed for energies and levels. In r²SCAN+rVV10, 25 bond lengths of adatoms on metals, Si and Ge were off by a mean 1.3% (0.03 Å), and the commonest site was right in all 30 layers, though for I on Ni(100) the lowest structure was a rebuilt one, and not the measured overlayer. It overbound H, O, Cl and I on metals by a mean 12% of the bond to the free atom (0.41 eV in 14 cases, against a mark of 8%), and by 28% in the four with a halogen. On those 14, rev-vdW-DF2 erred by 12% and RPBE by 5%. They take the lowest calculated coverage, which can be below the measured one. In r²SCAN+rVV10, eight changes of a work function, ionisation energy or electron affinity were off by a mean 38% (0.51 eV, against a mark of 25%), and 11 of 12 measured signs were right. The largest error was 87% (2.6 eV), for O on diamond, where the search found a rebuilt layer that the real surface needn't have. Against nine measured enthalpies of reactions among main-group gases, the bare electronic energies were off by a mean 2% (0.16 eV) in r²SCAN+rVV10, 8% in RPBE, 5% in rev-vdW-DF2 and 2% in HSE06. Against four of tungsten's fluorides, which also lack spin–orbit coupling, r²SCAN+rVV10 overbound by a mean 7% (0.9 eV). Removal energies haven't been checked against measurements, and aren't etch rates. They can jump by several eV between coverages, with how well the hole heals. Of about 1,600 whose remaining atoms another calculation also reached, a fifth were over 10% lower with the rest in its lowest known form. RPBE's removal energies can be far below the others'. In one test each on Si, TiN and HfO₂, relaxing the slabs in RPBE at its own volume raised them by 1, 5 and 19% (up to 0.65 eV), which closed under a fifth of that difference. A second search, twice as hard and from another seed, ended over 0.05 eV a cell above or below the first in 3 of 78 plain overlayers, and in 33 of 76 rebuilt layers. Those 33 differed by a median 3% of the mean reaction energy (0.04 eV), and four by over 10%. On the same structures and one k-point, VASP differed from our DFT code by a mean 0.7% in both 173 reaction energies (0.01 eV) and 100 removal energies (0.03 eV).", "doubts": ["Some of these results are doubtful; see the notes after them."], "lowest_structure_in_r²SCAN+rVV10": "The added atoms lie on the surface, and break none of its back bonds.", "reaction_energies_eV (negative is downhill)": [{"reaction": "1/2 H₂(g) → H(surface)", "mean_from_the_starting_surface": {"r²SCAN+rVV10": -0.64, "RPBE": -0.34, "rev-vdW-DF2": -0.53}, "methods_on_its_sign": "they agree"}, {"reaction": "H(g) → H(surface)", "mean_from_the_starting_surface": {"r²SCAN+rVV10": -2.97, "RPBE": -2.62, "rev-vdW-DF2": -2.96}, "methods_on_its_sign": "they agree"}], "taking_off_an_atom": {"about": "The energy to take one atom of the surface into the gas, alone or with ligands from within 5 Å. PET-MAD-S ranked up to 12 unlike atoms that have enough within that reach, mostly with only their own and the nearest others, and DFT relaxed what the easiest of those left behind. That had no further search, so each value is an upper bound on its reaction's energy in this cell. A lone atom was taken from a modified site. Bonds and moves are net changes, since a like atom can drop into the hole. Only these products were tried.", "from_this_surface": [{"leaves_as": "Pd(g)", "its_unpaired_electrons_in_r²SCAN+rVV10": 0, "energy_eV": {"r²SCAN+rVV10": 5.56, "RPBE": 3.93, "rev-vdW-DF2": 5.04}, "methods_on_the_sign": "they agree", "bonds_cut": {"Pd–Pd": 9, "Pd–H": 1}, "atoms_tried": 1, "largest_move_of_the_rest_Å": 0.15, "doubts": ["Some of these results are doubtful; see the notes after them."], "notes_on_the_results": {"doubts": ["It's magnetic in r²SCAN+rVV10 (23.2 μB over all atoms) but hardly or not at all in RPBE, so that may be r²SCAN's known excess of magnetism.", "In r²SCAN+rVV10 the program warned of: unconfirmed state.", "In RPBE the program warned of: unconfirmed state.", "In rev-vdW-DF2 the program warned of: unconfirmed state."]}}], "from_the_starting_surface": [{"leaves_as": "Pd(g)", "its_unpaired_electrons_in_r²SCAN+rVV10": 0, "energy_eV": {"r²SCAN+rVV10": 5.48, "RPBE": 3.9, "rev-vdW-DF2": 4.99}, "methods_on_the_sign": "they agree", "bonds_cut": {"Pd–Pd": 9}, "atoms_tried": 1, "largest_move_of_the_rest_Å": 0.06, "doubts": ["Some of these results are doubtful; see the notes after them."], "notes_on_the_results": {"doubts": ["It's magnetic in r²SCAN+rVV10 (23.8 μB over all atoms) but hardly or not at all in RPBE, so that may be r²SCAN's known excess of magnetism.", "In r²SCAN+rVV10 the program warned of: unconfirmed state.", "In RPBE the program warned of: unconfirmed state.", "In rev-vdW-DF2 the program warned of: unconfirmed state."]}}]}, "the_modified_layer": {"about": "All in r²SCAN+rVV10, as means over each group. For the surface's own atoms, two numbers are the values before and after the modification. Bonds are judged by distance. A back bond joins two of the starting surface's atoms, other than H and terminal groups, and counts as broken once it's 25% longer or another atom has gone into it. ICOHP (more negative for a stronger covalent bond, and not a bond energy) and the bond order ICOBI come from our DFT code's own, still provisional projection, and compare only between bonds of the same elements. Bader's charges are left out where their basins are in doubt. Löwdin's depend on the projection, and show only trends.", "added_atoms": [{"atoms": "1 H, bonded to 3 Pd, in an fcc hollow", "height_over_those_Å": 0.78, "Bader_charge_e": -0.11, "Löwdin_charge_e": -0.15, "H–Pd": {"length_Å": 1.797, "ICOHP_eV": -1.7, "ICOBI": 0.25}}], "lowest_and_highest_added_atom_over_the_starting_top_Å": [0.81, 0.81], "mean_distance_to_the_nearest_like_added_atom_Å": {"H": 9.53}, "the_surface's_atoms": [{"atoms": "3 Pd, bonded to 1 H of the added atoms", "rise_Å": 0.03, "Bader_charge_e": [-0.04, 0.01], "change_of_Löwdin_charge_e": 0.06, "size_of_the_Hirshfeld_moment_μB": [0.35, 0.23], "back_bonds_an_atom": {"before": 9.0, "kept": 9.0}, "kept_back_bonds": {"to": "Pd", "length_Å": [2.754, 2.769], "ICOHP_eV": [-0.91, -0.83], "ICOBI": [0.171, 0.154]}}], "broken_back_bonds_in_the_cell": 0, "the_cell's_net_and_summed_absolute_moments_μB": {"before": [24.22, 24.2], "after": [23.61, 23.6]}}, "levels_eV": {"work_function_before_and_after": {"r²SCAN+rVV10": [5.26, 5.29], "RPBE": [5.03, 5.05], "rev-vdW-DF2": [5.5, 5.52]}, "its_change": {"r²SCAN+rVV10": 0.04, "RPBE": 0.03, "rev-vdW-DF2": 0.02}}, "other_structures": {"others_that_r²SCAN+rVV10_relaxed_to_within_0.01_to_0.2_eV_a_cell": 1, "some_with_other_sites_or_bonds (which needn't be the next lowest)": [{"r²SCAN+rVV10_energy_above_this_one_eV_a_cell": 0.06, "added_atoms": "1 H bonded to 3 Pd, in an hcp hollow. Broken bonds of the surface's own: 0."}]}, "structure": {"about": "Relaxed in r²SCAN+rVV10, in Cartesian Å, and without its 36 deepest atoms.", "cell": [[9.529, 0.0, 0.0], [-4.765, 8.253, 0.0], [0.0, 0.0, 28.0]], "added": ["H -2.38 4.13 11.79"], "others": ["Pd -3.19 5.53 11.01", "Pd 6.34 2.73 11.01", "Pd -0.76 4.13 11.01", "Pd -0.78 6.90 10.97", "Pd 3.96 4.13 10.97", "Pd -0.78 1.36 10.97", "Pd 1.59 2.75 10.97", "Pd 1.59 0.01 10.97", "Pd 3.97 6.88 10.97", "Pd 1.59 5.51 10.97", "Pd 6.36 0.00 10.97", "Pd 3.97 1.38 10.97", "Pd -1.59 2.75 8.73", "Pd -1.59 5.50 8.73", "Pd 5.56 4.13 8.73", "Pd 0.79 4.13 8.72", "Pd -3.97 6.88 8.72", "Pd 5.56 1.38 8.72", "Pd 0.79 1.37 8.72", "Pd 3.18 0.00 8.72", "Pd 0.80 6.88 8.72", "Pd 3.17 2.75 8.72", "Pd 3.17 5.50 8.72", "Pd 3.18 8.25 8.72"]}, "notes_on_the_results": {"doubts": ["It's magnetic in r²SCAN+rVV10 (23.6 μB over all atoms) but hardly or not at all in RPBE, so that may be r²SCAN's known excess of magnetism.", "In r²SCAN+rVV10 the program warned of: unconfirmed state.", "In RPBE the program warned of: unconfirmed state.", "In rev-vdW-DF2 the program warned of: unconfirmed state.", "Of the starting surface: It's magnetic in r²SCAN+rVV10 (24.2 μB over all atoms) but hardly or not at all in RPBE, so that may be r²SCAN's known excess of magnetism."]}, "run_times": ["r²SCAN+rVV10 relaxation of the starting surface in our DFT code, with other functionals' single points (60 atoms): 1,795 s on 16 vCPUs (AMD EPYC).", "r²SCAN+rVV10 relaxations of a gas in our DFT code, with other functionals' single points, 3 runs (1 to 2 atoms): 29 to 261 s each on 8 vCPUs (AMD EPYC).", "relaxations with the treatment undone, on the learned potential PET-MAD-S (1.6): 20 s on 32 vCPUs (AMD EPYC).", "r²SCAN+rVV10 relaxations of the surfaces that products leave behind, in our DFT code, with other functionals' single points, 2 runs (59 to 60 atoms): 760 to 1,076 s each on 32 vCPUs (AMD EPYC).", "basin hopping on the learned potentials PET-MAD-XS and PET-MAD-S (1.6), 2 runs (61 atoms): 486 to 707 s each on 16 vCPUs (AMD EPYC, Intel Xeon).", "r²SCAN+rVV10 relaxations of a coverage's candidates in our DFT code, with other functionals' single points (61 atoms): 2,270 s on 32 vCPUs (AMD EPYC).", "relaxations with a learned potential, and not DFT (61 atoms): 1 s on one shared H100."]}